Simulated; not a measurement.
{"formula": "Nb2NiRh", "space_group": "I4/mmm", "property": "optical response and colour of a metal", "method": {"name": "r²SCAN", "program": "dft", "known_error": "In our tests on 21 metals, its reflectance near 633 nm missed the measured one by 4 percentage points in the median, but by 19 to 28 in copper, TiN and AuAl₂, and in an earlier test by 38 in VN."}, "notes": ["The spectrum is that of independent particles, without local fields or spin–orbit coupling. The free electrons' damping isn't calculated, but taken as 0.1 eV. The transitions between bands are smeared by 0.1 eV, and their lifetimes, which would smooth peaks and dips, are left out.", "A reflectance is a flat surface's at normal incidence, and the colour is that of its mirror reflection in daylight. They and ε are means over polarisations. The film is free-standing and has that mean ε, and the sunlight is AM1.5G. The sphere is far smaller than the wavelength, and a value for a range is a mean over photon energy.", "The lowest plasmon is taken as the first energy at which ε₁ rises through zero with an ε₂ under 2, or under 5 if that zero is sharp. The strongest peak of energy loss can lie far higher. Over 8 eV ε₁ often grazes zero, so the plasmon can be many eV wide, and another zero could have counted. Its energy hasn't been tested against measurement."], "values": {"unscreened_plasma_energy_of_free_electrons_eV": 6.41, "least_unscreened_plasma_energy_over_polarisations_eV": 6.32, "polarisation_of_plasmon_and_onset": "none, as they are those of the mean ε", "lowest_plasmon_eV": 13.79, "interband_onset_eV": null, "reflectance_percent": {"450 nm": 57, "550 nm": 67, "633 nm": 69, "650 nm": 69}, "permittivity_at_633_nm": {"ε1": -14, "ε2": 32}, "interband_ε2": {"0.5 eV": 74, "0.75 eV": 43, "1 eV": 42, "1.25 eV": 43, "1.5 eV": 48, "2 eV": 31, "3 eV": 18, "5 eV": 14}, "plasmonic_quality_−ε1/ε2_at_633_nm": 0.42, "colour_CIELAB": {"L*": 85, "a*": 1, "b*": 7, "C*": 7}, "sunlight_absorbed_by_an_opaque_piece_percent": 32, "daylight_through_a_10_nm_film_percent": 16, "width_of_hyperbolic_range_eV": 0.0, "absorption_of_a_small_sphere_in_water_um2_per_um3": {"400 to 700 nm": 12, "700 to 1350 nm": 3.4}, "mean_interband_ε2_from_800_to_2500_nm": 46}, "structure": {"cell": {"a": 3.916, "c": 7.747}, "sites": [["Nb", "4d", 0, 0.5, 0.25], ["Ni", "2a", 0, 0, 0], ["Rh", "2b", 0, 0, 0.5]], "relaxed_in": "r²SCAN", "starting_structure": "a calculated one from the Alexandria database"}, "ground_state": {"method": "r²SCAN", "program": "dft", "energy_above_hull_meV_per_atom": 60, "magnetic_order": "none"}, "notes_on_the_results": {"notes": ["The free electrons' plasma energy is 6.41 eV (6.3 across c and 6.6 along c). With the transitions between bands, the lowest plasmon lies at 13.79 eV, where the mean ε₁ rises through zero and ε₂, with the free electrons' part, is 1.8.", "The mean ε₂ of the transitions between bands is already over 1 at 0.3 eV, the lowest energy that is looked at, so no onset is given. A clear window, in which it stays under 1 just above the plasmon, is looked for only where the plasmon lies under 5 eV.", "At 633 nm, by axis, ε is −19 + 34i across c and −3.0 + 29i along c. Depending on the polarisation, it reflects 73% across c and 61% along c, a contrast of 11 points by the unrounded values.", "The absorption of a small sphere of it in water has no strong, clear peak between 0.5 and 5 eV, but rises to 37 μm² per μm³ by 5 eV. The sphere's plasmon needs ε₁ near −3.5 and a small ε₂.", "From 3.01 eV to 3.48 eV, ε₁ is negative for one polarisation and positive for another, and that is the widest of several such stretches. But to count as hyperbolic it has to be larger in size than ε₂ in both, and no such range is 0.05 eV wide. Within that stretch it comes nearest at 3.16 eV, where ε is −5.0 + 18i across c and 1.4 + 17i along c."]}, "run_times": {"this_property": ["r²SCAN single point with independent-particle optics (4 atoms, 972 k-points, 486-point k-mesh for the optics, 71 bands, k·p interpolation between the k-points): 84 s on 4 vCPUs (Intel Xeon)."]}}